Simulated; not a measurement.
{"formula": "B6As", "space_group": "R-3m", "property": "orbital make-up of the electronic states", "method": {"name": "r²SCAN, with Löwdin's projections of the states", "program": "our DFT code", "known_error": "In our tests on 61 crystals, our DFT code and VASP agreed within 0.05 eV on a centre and 1 point on a share nine times in ten, but another choice of orbitals often changes a share by 10 to 60% of itself, and typically moves a centre by 0.1 eV, or by 0.3 for an early metal's d and 0.7 for a metal's p."}, "notes": ["Our DFT code projects the states on free atoms' orbitals, made orthogonal by Löwdin's method, and our own script averages over energy, so counts and shares are approximate.", "A shell's centre is the mean energy of the middle 80% of its filled states, over all its element's atoms, and its marks are the means around their 10% and 90% points. Its count includes its share of the bonds, so a formally empty shell has one too.", "Energies are from the valence-band top, and states are counted down to −17 eV. A shell may have gaps between its marks, so its centre is a mean and needn't be a level. Weight in a distant band can pull a mark far out, and the centre too.", "The shares of the highest filled and the lowest empty state are means over any states that are degenerate with them. Those within 0.3 eV can differ, since a flatter band nearby can outweigh that state.", "The rest of the states lies in shells that aren't named, such as most elements' outer s, or in no orbital, as between the atoms.", "The remaining notes are on the crystal's structure and ground state.", "The gap in r²SCAN is typically 20 to 30% too narrow, by our tests."], "structure": {"cell": {"a": 6.132, "c": 11.897}, "sites": [["B", "18h", 0.1033, 0.8967, 0.3816], ["B", "18h", 0.1503, 0.8497, 0.5279], ["As", "6c", 0, 0, 0.1004]], "relaxed_in": "r²SCAN", "starting_structure": "a calculated one from the Materials Project"}, "values": {"filled_shells": {"B 2p": {"electrons_per_atom": 2.4, "centre_eV": -4.34, "lower_mark_eV": null, "upper_mark_eV": -0.9}, "As 4s": {"electrons_per_atom": 1.3, "centre_eV": -11.11, "lower_mark_eV": -13.5, "upper_mark_eV": -6.1}, "As 4p": {"electrons_per_atom": 3.1, "centre_eV": -3.35, "lower_mark_eV": -8.1, "upper_mark_eV": -0.9}}, "shares_within_0.3_eV_of_the_valence_band_top_percent": {"B 2p": 86, "As 4p": 8, "the rest": 6}, "shares_within_0.3_eV_of_the_conduction_band_bottom_percent": {"B 2p": 43, "As 4p": 37, "As 4s": 6, "the rest": 15}, "shares_of_the_highest_filled_state_percent": {"B 2p": 91, "As 4p": 6, "the rest": 2}, "shares_of_the_lowest_empty_state_percent": {"B 2p": 43, "As 4p": 38, "As 4s": 5, "the rest": 14}}, "ground_state": {"method": "r²SCAN", "program": "our DFT code", "energy_above_hull_meV_per_atom": 0, "magnetic_order": "none"}, "notes_on_the_results": {"notes": ["Part of B 2p lies far down, among the s bands, which pull its lower mark down to −11.1 eV, so that isn't given as a value."]}, "run_times": {"this_property": ["Our DFT code, r²SCAN single point with density of states (14 atoms, 5×5×5 k-mesh, 12×12×12 k-mesh for the density of states): 6 s on 16 vCPUs (AMD EPYC)."]}}